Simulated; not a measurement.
{"formula": "GdAuGe", "space_group": "P6_3mc", "property": "band gap", "method": {"name": "HSE06, without phonons or spin–orbit coupling", "program": "dft", "known_error": "In our tests HSE06 closed several narrow gaps, of up to 0.3 eV, and an optical one of 0.75 eV. A zero can also be false where the real crystal has a lower symmetry."}, "notes": ["The remaining notes are on the crystal's structure and ground state.", "r²SCAN can choose the wrong magnetic order in a metal."], "caution": "The crystal's structure or ground state is in some doubt; see the notes after the results.", "values": {"band_gap_eV": 0.0}, "structure": {"cell": {"a": 4.437, "c": 7.53}, "sites": [["Gd", "2a", 0, 0, 0], ["Au", "2b", "1/3", "2/3", 0.222], ["Ge", "2b", "1/3", "2/3", 0.788]], "relaxed_in": "r²SCAN", "starting_structure": "a calculated one, made by putting other elements into a structure from the Materials Project or the Crystallography Open Database and relaxing it with the learned potential PET-OMat"}, "ground_state": {"method": "r²SCAN", "program": "dft", "energy_above_hull_meV_per_atom": 0, "band_gap_eV": 0.0, "band_gap_with_spin_orbit_eV": 0.0, "magnetic_order": "antiferromagnetic", "kind_of_order_is_decided_in_this_method": false}, "notes_on_the_results": {"notes": ["The valence and conduction bands overlap, by at least 0.37 eV.", "The remaining notes are on the crystal's structure and ground state.", "The magnetic order is undecided, since the lowest states are too close to rank with confidence."]}, "run_times": {"this_property": ["HSE06 single point with band energies, 2 runs (12 atoms, 54 k-points, bands at 10 k-points, spin-polarised): 3.1 to 3.8 min each on 16 vCPUs (Intel Xeon).", "PBEsol+U single point, 2 runs (12 atoms, 12 k-points, spin-polarised): 7 to 10 s each on 4 vCPUs (AMD EPYC).", "PBEsol+U search for the lowest filling of the orbitals (12 atoms, 12 k-points, spin-polarised, light settings): 58 s on 4 vCPUs (AMD EPYC).", "Together these used 1.9 vCPU-hours."]}}